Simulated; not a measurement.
{"material": "amorphous Zn₇₀Mg₃₀ oxide", "family": "amorphous oxide semiconductors", "design": {"base": "Zn", "second": "Mg", "second_percent": 30, "third": null, "third_percent": 0, "fourth": null, "fourth_percent": 0}, "nominal_atomic_percent": {"Mg": 15.0, "O": 50.0, "Zn": 35.0}, "method": "One cell of this glass, which learned potentials quenched from the melt and DFT then relaxed. One cell's values scatter about the glass's. Springs kept the hot anions from pairing. So fast a quench leaves more disorder than a real glass has, and the composition may really crystallise or unmix. VASP then calculated the cells in r²SCAN+rVV10 at one k-point, without spin. A cell counts as relaxed if no force is over 0.15 eV/Å. A learned potential proposes how the ions follow a strain or a field, and directions in which it slides are pinned. That can leave one cell's modulus a fifth too high. The moduli are Voigt's averages, an upper bound. Neighbours are counted within 1.32 times the cation's usual distance to its three nearest anions, and their means are over the cations. The mean bond length averages each kind of bond's median. The formation energy is from the elements' crystals and molecules, whose runs had their own cutoff and k-meshes, with no correction. The electrons' responses are plain r²SCAN's. ε∞ is from our DFT code, by perturbation theory on a 3×3×3 mesh, with the cells as VASP had relaxed them. The ions' part of κ is VASP's, with Born charges from a finite field at one k-point. The spectrum is VASP's, of independent electrons on a 3×3×3 mesh, with the empty bands raised by HSE06's shift. Tauc's line is fitted where α is 30,000 to 200,000 per cm, and no gap is given where it ends well below the cells' lowest transitions. The index is at 633 nm, from our DFT code's ε∞, with that spectrum's dispersion.", "check_against_measurements": {"summary": "Against measurements on dense films and bulk glasses of oxides and oxynitrides, this method's mean error, and its root-mean-square error in a change, were: density 1% low and 5% (45 cases); Young's modulus 18% low and 21% (29 cases); index 1% high and 3% (34 cases); dielectric constant κ 3% low and 37% (76 cases); Tauc gap 13% low and 23% (31 cases, and 1 with no value). Over amorphous materials of all sorts, they were 1% high and 2% for 50 bond lengths, and 1% high and 13% for 53 coordination numbers. No formation energy or thermal conductivity was compared. Those cases had ε∞ from VASP's finite field at one k-point, so the index and κ with our DFT code's ε∞ haven't been compared with measurements.", "properties": {"density": {"bar": "met", "least_change_taken_as_resolved": "12%"}, "Young's modulus": {"bar": "missed, with an error in a change of 21% (23% among films), against a bar of 11% and 64% for predicting no change", "least_change_taken_as_resolved": "26%"}, "refractive index": {"bar": "missed, with an error in a change of 4.1% among films, against a bar of 3.5% and 19% for predicting no change", "least_change_taken_as_resolved": "7%"}, "dielectric constant κ": {"bar": "missed, with an error in a change of 37% (45% among films), against a bar of 15% and 90% for predicting no change", "least_change_taken_as_resolved": "57%"}, "mean bond length": {"bar": "missed, with an error in a change of 2.7% among films, against a bar of 2% and 22% for predicting no change", "least_change_taken_as_resolved": "4%"}, "mean coordination number": {"bar": "missed, with an error in a change of 13% (15% among films), against a bar of 10% and 69% for predicting no change", "least_change_taken_as_resolved": "17%"}}}, "atoms_in_the_cell": {"Mg": 15, "O": 50, "Zn": 35}, "density_g_per_cm3": 4.631, "youngs_modulus_gpa": 89.403, "mean_coordination": 4.08, "mean_bond_length_angstrom": 1.979, "formation_energy_ev_per_atom": -1.892, "static_dielectric_constant": 11.222, "refractive_index": 1.98, "bulk_modulus_gpa": 105.618, "shear_modulus_gpa": 32.895, "electronic_dielectric_constant": 3.729, "hse06_gap_between_levels_at_gamma_ev": 2.699, "failures": [], "structure_from_the_learned_potential": {"cubic_cell_side_angstrom": 10.764, "positions_angstrom": {"Mg": [[9.112, 2.399, 1.228], [0.49, 4.565, 2.885], [6.956, 4.629, 6.376], [0.811, 6.068, 6.139], [0.155, 9.486, 6.236], [1.848, 3.943, 8.273], [1.093, 9.419, 8.848], [4.446, 2.472, 5.758], [9.833, 7.373, 1.553], [2.177, 6.122, 1.088], [5.871, 10.223, 4.655], [3.919, 0.362, 2.024], [5.003, 1.024, 10.355], [8.843, 7.219, 6.965], [7.914, 4.696, 2.629]], "O": [[6.06, 8.813, 9.521], [0.632, 6.16, 4.104], [2.558, 7.655, 2.311], [2.867, 9.692, 8.134], [0.718, 9.092, 10.666], [4.461, 3.363, 3.976], [5.758, 5.658, 9.71], [4.83, 0.854, 8.379], [9.469, 8.329, 5.555], [1.866, 2.128, 9.154], [4.047, 2.226, 1.083], [2.763, 1.476, 6.041], [0.041, 10.692, 7.861], [0.756, 7.701, 7.603], [7.433, 9.801, 3.556], [5.599, 7.847, 1.863], [9.658, 4.174, 1.755], [5.964, 1.307, 5.299], [9.683, 5.531, 6.198], [4.241, 9.974, 3.648], [7.383, 2.502, 2.245], [9.581, 2.525, 10.094], [3.472, 7.026, 10.734], [10.49, 8.78, 2.805], [3.913, 6.958, 7.28], [0.304, 4.904, 8.983], [0.302, 6.331, 0.496], [5.98, 0.233, 1.159], [10.268, 0.271, 5.032], [8.008, 1.06, 7.763], [3.659, 10.224, 0.309], [5.123, 3.99, 6.825], [2.194, 1.093, 3.072], [2.027, 4.209, 1.648], [8.473, 6.593, 2.823], [3.372, 4.389, 9.359], [10.467, 2.761, 6.881], [4.63, 6.602, 4.656], [6.001, 4.934, 1.92], [5.649, 9.48, 6.45], [7.703, 4.052, 4.618], [2.07, 4.57, 6.414], [8.879, 7.219, 8.933], [9.641, 0.725, 2.02], [7.029, 6.528, 6.814], [7.808, 4.169, 8.107], [8.574, 8.78, 0.851], [0.255, 3.091, 4.137], [1.834, 9.07, 5.248], [6.169, 2.653, 10.049]], "Zn": [[2.898, 0.903, 7.969], [5.308, 6.338, 0.682], [9.269, 9.653, 4.083], [10.458, 4.468, 0.018], [5.039, 5.149, 3.54], [7.314, 6.01, 8.774], [6.323, 0.582, 7.138], [5.581, 7.581, 6.259], [9.505, 1.015, 6.638], [1.369, 2.789, 5.724], [4.796, 9.543, 8.313], [2.632, 8.285, 6.818], [1.279, 8.015, 3.667], [3.947, 6.307, 9.067], [2.722, 10.746, 4.673], [9.536, 3.742, 5.221], [0.063, 6.884, 9.353], [7.585, 0.362, 2.098], [5.231, 3.855, 8.838], [7.393, 8.185, 2.423], [3.011, 2.872, 2.753], [2.742, 3.144, 10.729], [3.843, 5.338, 6.152], [10.316, 9.927, 1.14], [0.249, 1.201, 3.443], [5.369, 9.239, 0.511], [9.526, 6.751, 4.4], [9.67, 4.288, 7.855], [0.016, 1.533, 8.958], [2.523, 8.732, 0.579], [7.867, 8.561, 9.892], [5.839, 3.136, 1.132], [7.834, 2.432, 9.092], [6.602, 2.523, 4.009], [4.195, 8.044, 3.268]]}}, "structure_relaxed_by_dft": {"cubic_cell_side_angstrom": 10.738, "positions_angstrom": {"Mg": [[9.081, 2.387, 1.222], [0.468, 4.58, 2.878], [6.972, 4.63, 6.365], [0.831, 6.086, 6.159], [0.148, 9.488, 6.2], [1.839, 3.913, 8.273], [1.096, 9.391, 8.789], [4.456, 2.509, 5.682], [9.744, 7.401, 1.573], [2.131, 6.113, 1.06], [5.834, 10.197, 4.618], [3.86, 0.373, 2.016], [4.989, 1.026, 10.325], [8.859, 7.236, 6.998], [7.878, 4.646, 2.647]], "O": [[6.052, 8.785, 9.492], [0.625, 6.145, 4.12], [2.54, 7.631, 2.281], [2.866, 9.663, 8.095], [0.725, 9.041, 10.601], [3.982, 3.645, 4.15], [5.73, 5.651, 9.651], [4.829, 0.856, 8.359], [9.449, 8.316, 5.549], [1.87, 2.101, 9.152], [4.028, 2.226, 1.146], [2.797, 1.474, 6.013], [0.037, 10.669, 7.83], [0.746, 7.696, 7.59], [7.388, 9.739, 3.545], [5.543, 7.804, 1.823], [9.622, 4.162, 1.769], [5.951, 1.323, 5.225], [9.685, 5.543, 6.231], [4.213, 9.961, 3.612], [7.41, 2.53, 2.245], [9.56, 2.521, 10.071], [3.423, 6.989, 10.656], [10.467, 8.782, 2.791], [3.89, 6.905, 7.199], [0.335, 4.905, 9.017], [0.246, 6.352, 0.547], [5.997, 0.235, 1.121], [10.197, 0.285, 5.009], [7.98, 1.071, 7.729], [3.646, 10.221, 0.288], [5.153, 3.976, 6.792], [2.149, 1.059, 3.035], [1.942, 4.2, 1.572], [8.433, 6.556, 2.851], [3.382, 4.35, 9.326], [10.493, 2.771, 6.885], [4.673, 6.628, 4.613], [5.971, 4.904, 1.917], [5.613, 9.467, 6.416], [7.767, 4.004, 4.645], [2.044, 4.579, 6.447], [8.867, 7.225, 8.966], [9.641, 0.708, 1.975], [7.055, 6.533, 6.797], [7.808, 4.17, 8.099], [8.489, 8.872, 0.92], [0.293, 3.089, 4.118], [1.818, 9.054, 5.223], [6.148, 2.646, 10.046]], "Zn": [[2.901, 0.907, 7.936], [5.268, 6.29, 0.646], [9.22, 9.611, 4.073], [10.446, 4.464, 0.057], [4.961, 5.134, 3.478], [7.303, 6.013, 8.759], [6.298, 0.577, 7.105], [5.578, 7.548, 6.236], [9.496, 1.05, 6.631], [1.443, 2.829, 5.681], [4.785, 9.511, 8.294], [2.65, 8.268, 6.771], [1.267, 7.987, 3.649], [3.912, 6.267, 8.985], [2.705, 10.729, 4.66], [9.601, 3.758, 5.264], [0.088, 6.891, 9.373], [7.693, 0.06, 1.867], [5.232, 3.832, 8.798], [7.279, 8.068, 2.521], [2.882, 2.884, 2.765], [2.744, 3.136, 10.716], [3.825, 5.267, 6.027], [10.42, 9.923, 1.141], [0.224, 1.202, 3.441], [5.347, 9.216, 0.503], [9.483, 6.698, 4.443], [9.675, 4.284, 7.89], [0.02, 1.525, 8.949], [2.542, 8.697, 0.544], [7.856, 8.577, 9.9], [5.837, 3.068, 1.179], [7.803, 2.434, 9.081], [6.996, 2.297, 4.054], [4.161, 8.026, 3.263]]}}, "run_times": ["r²SCAN response to a field in our DFT code, 4 runs (100 atoms): 24 to 27 s each on one H100."]}